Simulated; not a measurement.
{"formula": "K3CaMn2Cl9", "space_group": "P-3m1", "property": "magnetic ground state among collinear orders", "method": {"name": "r²SCAN+U+rVV10 (U = 1.7 eV on Mn)", "program": "dft", "known_error": "On oxides and halides with a U in our tests, it told rightly whether a magnet has a net moment or is an antiferromagnet in 158 of 184, missed measured ordered moments by 0.3 μB on average, and gave an order to 10 of 11 that really have none. Its competing phases and elements may have used any of our builds. Put on one zero, their energies agreed within 0.13 meV per atom in nine of ten, but about one magnetic run in fifty ended in another state."}, "notes": ["The moments are spins alone, and a site's is that within a sphere whose radius is about 0.4 of its atom's shortest bond.", "In our tests on five chlorides and bromides, the gap in r²SCAN with a U was up to 1.5 eV too narrow."], "caution": "Some of these results are doubtful; see the notes after them.", "structure": {"cell": {"a": 7.196, "c": 8.877}, "sites": [["K", "1a", 0, 0, 0], ["K", "2d", "1/3", "2/3", 0.318], ["Ca", "1b", 0, 0, 0.5], ["Mn", "2d", "1/3", "2/3", 0.8397], ["Cl", "3e", 0.5, 0, 0], ["Cl", "6i", 0.171, 0.829, 0.6768]], "relaxed_in": "r²SCAN+U+rVV10 (U = 1.7 eV on Mn)", "starting_structure": "a calculated one from the Alexandria database"}, "values": {"magnetic_order": "antiferromagnetic", "kind_of_order_is_decided_in_this_method": true, "net_moment_μB_per_formula_unit": 0.0, "site_moments_μB": {"Mn": [4.44, -4.44]}, "list_of_orders": [{"order": "the ground state's order (spins opposed in all of the Mn–Mn pairs at 5.05 Å and all at 7.32 Å)", "energy_meV_per_magnetic_atom": -21}, {"order": "spins opposed in all of the Mn–Mn pairs at 5.05 Å and none at 7.32 Å", "energy_meV_per_magnetic_atom": -21}, {"order": "spins opposed in 2/3 of the Mn–Mn pairs at 5.05 Å and 1/3 at 7.32 Å", "energy_meV_per_magnetic_atom": -14.7}, {"order": "spins opposed in 2/3 of the Mn–Mn pairs at 5.05 Å and 2/3 at 7.32 Å", "energy_meV_per_magnetic_atom": -14.5}, {"order": "parallel spins", "energy_meV_per_magnetic_atom": 0}]}, "ground_state": {"method": "r²SCAN+U+rVV10", "program": "dft", "energy_above_hull_meV_per_atom": 43}, "notes_on_the_results": {"notes": ["By their coarse meshes of k-points, the list's energies can be several meV off.", "Spins are opposed in all of the Mn–Mn pairs at 5.04 Å and in none at 7.20 Å. The spins form alternating (001) layers, 2.9 to 6.0 Å apart. The pairs that Cl bridges at over 140° are Mn–Cl–Mn at 5.04 Å (180°), all opposed.", "This is the lowest state found from eight collinear starts. The list's distances and energies, per Mn, are from rougher runs with fewer k-points, on the structure relaxed from parallel spins. With the two compared states relaxed and with the full k-points, this state lies 21 meV per Mn below parallel spins. The list leaves out further states, from −7.8 up."]}}